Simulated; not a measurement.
{"formula": "SrMgAu5", "space_group": "I-4m2", "property": "electric field gradients and quadrupole couplings", "method": {"name": "r²SCAN", "program": "dft", "known_error": "These runs use's own PAW data, which differ from the ground state's."}, "notes": ["The gradients are for atoms at rest. Vzz is the tensor's principal value of largest size. A coupling is the size of eQVzz/h, for the isotope's tabulated quadrupole moment Q (Stone, IAEA, INDC(NDS)-0833, 2021). A site's number counts its element's sites in the structure's order.", "Spin–orbit coupling is left out, which can move the gradients at and beside Au. In our tests it moved some heavy elements' by next to nothing, and Bi's in Bi₂Se₃ by over half."], "caution": "Some of these results are doubtful; see the notes after them.", "structure": {"cell": {"a": 7.224, "c": 5.413}, "sites": [["Sr", "2a", 0, 0, 0], ["Mg", "2c", 0, 0.5, 0.25], ["Au", "2d", 0, 0.5, 0.75], ["Au", "8g", 0.304, 0.304, 0]], "relaxed_in": "r²SCAN", "starting_structure": "a calculated one, made by putting other elements into a structure from the Materials Project or the Crystallography Open Database and relaxing it with the learned potential PET-OMat"}, "values": {"sites": {"Sr": {"Vzz_1e21_V_per_m2": 0.11, "asymmetry": 0.0, "isotope": "87Sr", "quadrupole_coupling_size_MHz": 0.847, "highest_NQR_line_MHz": 0.141}, "Mg": {"Vzz_1e21_V_per_m2": -1.26, "asymmetry": 0.0, "isotope": "25Mg", "quadrupole_coupling_size_MHz": 6.06, "highest_NQR_line_MHz": 1.82}, "Au1": {"Vzz_1e21_V_per_m2": 6.28, "asymmetry": 0.0, "Vzz_axis": "along c (towards a neighbouring Mg)", "isotope": "197Au", "quadrupole_coupling_size_MHz": 83.1, "highest_NQR_line_MHz": 41.6}, "Au2": {"Vzz_1e21_V_per_m2": -15.9, "asymmetry": 0.93, "Vzz_axis": "towards a neighbouring Au", "isotope": "197Au", "quadrupole_coupling_size_MHz": 210, "highest_NQR_line_MHz": 119}}}, "ground_state": {"method": "r²SCAN", "program": "dft", "energy_above_hull_meV_per_atom": 0, "magnetic_order": "none"}, "notes_on_the_results": {"notes": ["By Löwdin's projections in the DFT code, Au1's d orbitals hold 9.77 electrons, and dxy + dx²−y² − (dxz + dyz)/2 − dz² is +0.01, with z along the axis of Vzz; Au2's d orbitals hold 9.76 electrons, and dxy + dx²−y² − (dxz + dyz)/2 − dz² is +0.01, with z along the axis of Vzz. These counts move charge from anions to cations, so they compare only between sites with like neighbours, and to about 0.03 electron. A positive imbalance makes Vzz more positive, but uneven p orbitals, which aren't counted, often outweigh it.", "The gradient at Au1 and Au2 is less sure than the known error says. Those of linear gold(I) were 11 to 38% too small, and those of square-planar gold(III) up to 1.9 mm/s off, most of all where the measured one is near zero.", "At Sr and Mg, a coarser mesh of k-points may change the gradient by up to a quarter, or by 0.04 × 10²¹ V/m² where it is small.", "Where the asymmetry is near 1, Vzz's sign and axis say little."]}, "run_times": {"this_property": ["r²SCAN single point with electric field gradients (7 atoms, 2,916 k-points): 84 s on 4 vCPUs (Intel Xeon).", "r²SCAN single point with electric field gradients on a coarser k-mesh as a check (7 atoms, 1,372 k-points): 54 s on 4 vCPUs (Intel Xeon).", "r²SCAN single point (7 atoms, 9×9×9 k-mesh): 31 s on 4 vCPUs (AMD EPYC).", "Together these used 11 vCPU-minutes."]}}